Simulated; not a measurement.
{"formula": "NiNb2O6", "space_group": "Pbcn", "property": "the paramagnet's gap, local moments and mass enhancement, from its d electrons' repulsion", "method": {"name": "DFT+DMFT, starting from the crystal as relaxed in r²SCAN+U (U = 2.4 eV on Ni)", "program": "w2dynamics 1.1.5; Quantum ESPRESSO 7.5; TRIQS 4.0.2", "settings": {"double_counting": "following", "kelvin": 600, "anion_u": true}, "run_in": "r²SCAN+DMFT at 600 K", "by_quantity": ["band gap: r²SCAN+DMFT at 600 K, paramagnetic"], "in_general": "Dynamical mean-field theory solves open d shells' density–density repulsion by quantum Monte Carlo, without magnetic order, spin–orbit coupling or correlations between atoms. It starts from DFT, with a fixed U lowering anions' p levels. U is from linear response (±0.5 eV), and J 70% of the atom's. Gaps are mostly within 1 eV of measurement (Fe₂O₃'s is nearly doubled), γ within about threefold. Some Mott insulators stay metallic. Its bands are r²SCAN's, or PBEsol's if that loop fails, lets a d count run away or loses a high spin. In our tests its gaps on r²SCAN's and PBEsol's bands differed by up to about 0.8 eV, either way. On r²SCAN's its γ was lower in 9 of 10 metals, typically by 15%, and so further below measurement in 8. On r²SCAN's bands over a third of the high-spin oxides of Mn, Fe and Co didn't settle, and so got no values. On PBEsol's, the fluoride MnF₂'s gap is 2 to 4 eV too narrow. Quantum ESPRESSO gives the bands and U. TRIQS gives the orbitals and lattice sums, and w2dynamics the Monte Carlo, which TRIQS repeats. Our own scripts run the loop, fit the self-energy, and derive gaps, masses and γ.", "caveats": ["A broad band may give none, though it holds many states. The gap is found from a self-energy that is continued from imaginary frequencies, so gaps that differ by under about 0.4 eV may differ only by noise.", "Hund's coupling, the double counting and the use of a U on anions were chosen here to suit measured gaps, masses and heat capacities, perhaps including this crystal's."]}, "structure": {"cell": {"a": 14.085, "b": 5.701, "c": 5.021}, "sites": [["Ni", "4c", 0, 0.1546, 0.25], ["Nb", "8d", 0.1589, 0.3173, 0.7456], ["O", "8d", 0.0787, 0.1155, 0.9109], ["O", "8d", 0.0945, 0.3929, 0.4214], ["O", "8d", 0.2442, 0.3763, 0.0751]], "relaxed_in": "r²SCAN+U (U = 2.4 eV on Ni)", "starting_structure": "a measured one from the Crystallography Open Database"}, "values": {"paramagnet's_state_by_DMFT_(insulator_semimetal_bad_metal_damped_metal_or_Fermi_liquid)": "insulator", "paramagnet's_gap_by_DMFT_in_eV": 3.9, "magnetic_ions'_share_of_the_states_at_the_poorer_edge_of_the_gap_by_DMFT_taken_as_0_if_there_is_no_gap_or_a_wide_band_sets_it_in_%": 1, "mass_enhancement_by_DMFT": null, "electronic_heat_capacity_coefficient_γ_by_DMFT_per_formula_unit_in_mJ/(mol_K²)": null, "paramagnet's_largest_lasting_local_moment_along_one_axis_by_DMFT_in_μB": 1.9, "largest_instantaneous_local_moment_along_one_axis_by_DMFT_in_μB": 1.9}, "notes_on_the_results": {"notes": ["DFT+DMFT of the paramagnet at 600 K, by w2dynamics and TRIQS on Quantum ESPRESSO's r²SCAN bands without spin (with a GGA's pseudopotentials). The p levels are lowered by a fixed U, from linear response in other compounds: 8 eV on O. The d shells have U from linear response in PBEsol and J at 70% of the free atom's: 9.2 and 0.93 eV for Ni. Those of Nb have too few states just above or just below the Fermi level to count as open, and were left as bands.", "The paramagnet is an insulator, with a gap of 3.9 eV, where the bands have none. In their nearest 0.5 eV, the main bodies of states are 47% Ni d on the filled side and 1% Ni d on the empty one.", "Ni's d shell holds 8.09 electrons with its share of the bonds (8.24 in the bands), and that number fluctuates by ±0.37. Electrons in each orbital, lowest level first: t₂g 1.99; t₂g 2.00; t₂g 2.00; eg 1.05; eg 1.06.", "Ni's moment is 1.90 μB at any instant, as a root mean square along one axis, and 1.85 μB of that lasts rather than being screened. Its d states peak at about −2.8, −2.1 and +3.0 eV from the middle of the gap. Peaks that lie over 1 eV away are rough, and may merge. A broad band may give none, though it holds many states. The gap is found from a self-energy that is continued from imaginary frequencies, so gaps that differ by under about 0.4 eV may differ only by noise."]}, "run_times": {"this_calculation": ["Quantum ESPRESSO, DFPT@PBEsol linear-response Hubbard U with its ground state (36 atoms, 1 perturbed atom, coarse k- and q-meshes): 35 min on 16 vCPUs (AMD EPYC)."]}}